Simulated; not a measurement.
{"material": "amorphous SiO₂/largely crystalline HfO₂ with an oxide layer of 75% Mo and 25% Pa", "family": "dipole layers between amorphous silica and largely crystalline hafnia", "design": {"dopant": "Pa", "codopant": "Mo", "share": 75}, "added_cations_1e14_per_cm2": {"Mo": 5.44, "Pa": 1.81}, "method": "Learned potentials made this structure. NEP89 quenched the two films, and PET-MAD relaxed them, and then, with every mass set to 25 u, melted the middle of the stack at 5000 K, held it at 3200 K for 4.5 ps, cooled it to 1400 K in 9 ps and then to 100 K, and relaxed it. r²SCAN at 500 eV (PAW, Γ point, dipole correction) then relaxed it for up to 12 steps, towards 0.12 eV/Å. Atoms tagged 0 stayed where the potentials put them, and those tagged 2 moved as one body. The undoped stacks' and crystalline oxides' values were calculated beforehand in the DFT code, with the same PAW files. A threshold shift is the vacuum step of a blank, which is the same stack with a layer of HfO₂, less this stack's.", "check_against_measurements": "This method missed its check: for six elements, differences between mean shifts were 0.32 V off, where 0.25 was allowed and predicting no change gives 0.44. That supports a large change's direction, and not its size. The other quantities are unchecked. No measured shift was compared for Mo. No measured shift was compared for Pa.", "limits": "There is no silicon channel, gate metal or fixed charge, and the layer was put at the interface by hand. The potentials have no explicit long-range electrostatics. PET-MAD's energies favour large dipoles more than r²SCAN's do, so it probably exaggerates differences between layers. The slab's free faces can set its gap. The melt's height is fixed by an assumed volume for each oxide, which the added thickness mostly repeats.", "note": "This is one small glass. Its step scatters from glass to glass by 0.6 to 1.2 V, depending on the layer, so only the mean of many is a prediction. A state's shares are as the DFT code divides it among the atoms, and another division would give other shares.", "zero_of_the_shifts": "The blank only adds HfO₂ to HfO₂, which should shift nothing, yet its vacuum step lies 0.26 ± 0.05 V from that of the stack with no layer, for an unknown cause. So the zero of these shifts is unsure by about that much, and those from the blank were mostly more negative than the measured ones. This layer's mean shift is negative from the blank and positive from the stack with no layer, so the calculation doesn't show which way it moves a threshold.", "threshold_shift_of_all_cells_V": {"mean": -0.238, "standard_error": 0.08, "cells": 124, "mean_from_the_stack_with_no_layer": 0.026}, "r2SCAN": {"vacuum_step_hafnia_less_silica_eV": 1.762, "slab_gap_eV": 1.536, "highest_filled_state_shares": {"O": 0.94, "Si": 0.0, "Hf": 0.05, "Mo": 0.0, "Pa": 0.0}, "lowest_empty_state_shares": {"O": 0.57, "Si": 0.42, "Hf": 0.0, "Mo": 0.0, "Pa": 0.0}, "threshold_shift_V": -3.407, "largest_force_left_eV_per_angstrom": 0.308, "dopants": {"Mo": {"effective_coordination_number": 4.04, "oxygen_bond_angstrom": 1.794, "share_of_its_oxygens_on_Si": 0.07, "share_of_its_oxygens_on_Hf": 0.59}, "Pa": {"effective_coordination_number": 5.03, "oxygen_bond_angstrom": 2.156, "share_of_its_oxygens_on_Si": 0.0, "share_of_its_oxygens_on_Hf": 0.67}}, "Si_O_Si_bridges": 46, "oxygens_on_one_Si": 3, "O_O_bonds": 0}, "structure_from_the_learned_potentials": {"cell_angstrom": [10.5, 10.5, 30.0], "elements": "O Si Si O O Si Si O O Si O O Si O O O O O Si O O O O O O O O O Si O O Si O O O Si Si O O O Si O O O Si O O Si O O Si Si Si O Si O O O O Si O O Si Si Si O Si Si O O O O O O Hf O Hf Hf O O O O Hf Hf O Hf O O O O O O Hf Hf O O Hf Hf O O Hf O O Hf Hf O O O O Hf Hf O O Hf O O Hf O O O O O Hf O O Hf O Hf O Hf O O O O Hf O O O Hf O O O O Hf O Mo O Mo O O O O O O O O Pa O O Mo O O O O Pa Mo O O Mo O O O O Mo O", "tags": "0111010000010110100011110101010100000000111101111010001110010101110110011122112221212211122212112211221222211112112111221212121112222212112211211111111111111111111111111111111", "positions_angstrom": [[0.079, 10.281, 7.359], [7.465, 3.324, 11.398], [6.571, 5.835, 10.485], [1.142, 3.776, 9.558], [1.404, 2.57, 7.156], [6.663, 3.254, 8.792], [5.028, 10.358, 6.724], [2.867, 2.865, 5.045], [10.083, 4.404, 7.379], [9.795, 4.608, 5.768], [2.537, 8.238, 8.128], [7.875, 2.956, 9.836], [1.362, 2.436, 5.534], [8.475, 8.125, 17.23], [4.59, 0.586, 10.889], [9.0, 10.304, 5.2], [7.221, 7.31, 10.156], [5.268, 10.115, 8.303], [1.043, 3.939, 7.955], [8.203, 4.44, 5.416], [8.68, 9.084, 8.748], [5.185, 6.038, 11.317], [0.778, 3.15, 12.108], [1.114, 9.453, 11.144], [4.459, 1.349, 6.42], [10.245, 0.751, 12.432], [0.972, 0.906, 5.144], [6.838, 10.066, 10.279], [0.024, 10.211, 5.722], [2.489, 5.116, 11.513], [4.045, 9.175, 6.191], [4.452, 2.028, 11.651], [6.815, 3.069, 7.2], [0.403, 8.743, 5.201], [2.076, 5.134, 7.56], [9.358, 0.05, 8.412], [3.682, 5.298, 7.782], [0.218, 3.483, 5.007], [10.279, 6.094, 5.318], [7.656, 1.917, 5.081], [3.643, 6.077, 10.9], [10.25, 8.202, 15.047], [7.511, 4.95, 11.445], [3.233, 2.787, 10.856], [0.621, 7.326, 5.941], [3.669, 5.687, 9.326], [2.705, 9.258, 16.202], [5.621, 0.444, 9.652], [5.685, 1.994, 9.13], [2.228, 7.192, 5.73], [10.168, 10.238, 11.215], [4.264, 2.882, 5.891], [7.805, 0.562, 5.945], [8.265, 0.832, 7.49], [10.063, 2.314, 12.876], [5.926, 2.797, 11.708], [6.26, 4.838, 9.159], [6.435, 10.212, 5.941], [4.238, 3.925, 7.149], [1.556, 7.927, 11.388], [4.31, 6.599, 7.029], [0.84, 7.111, 10.082], [3.308, 7.849, 6.739], [1.878, 3.665, 11.04], [1.289, 7.404, 8.628], [9.938, 0.6, 9.814], [7.058, 3.302, 5.629], [7.871, 8.813, 10.148], [3.121, 7.612, 11.129], [5.545, 3.432, 5.012], [0.199, 7.421, 7.525], [8.593, 2.743, 12.338], [9.809, 7.28, 21.278], [6.678, 0.075, 16.519], [4.314, 3.78, 23.467], [0.432, 3.783, 24.942], [6.145, 9.004, 20.862], [3.332, 0.455, 19.645], [5.729, 5.535, 22.984], [3.2, 5.53, 23.179], [2.874, 0.279, 24.99], [7.812, 2.411, 16.659], [6.977, 2.029, 24.568], [0.65, 5.538, 20.89], [8.451, 5.53, 23.18], [6.978, 9.028, 24.568], [7.463, 8.672, 14.528], [9.984, 3.853, 21.391], [7.817, 9.2, 19.65], [8.123, 7.278, 24.991], [5.683, 3.783, 24.939], [5.726, 2.033, 22.982], [6.03, 2.136, 20.896], [1.729, 9.028, 24.569], [9.735, 0.111, 21.262], [9.29, 10.473, 15.554], [1.728, 5.529, 24.57], [4.315, 7.28, 23.469], [2.365, 9.174, 19.165], [6.074, 3.838, 17.582], [1.728, 2.029, 24.568], [0.432, 0.283, 24.941], [10.211, 5.852, 19.106], [9.565, 3.78, 23.468], [9.564, 7.282, 23.468], [0.432, 7.284, 24.944], [0.478, 2.034, 22.984], [3.623, 4.468, 14.352], [9.81, 1.898, 19.538], [8.748, 7.334, 19.391], [6.107, 5.422, 20.911], [3.201, 9.029, 23.18], [2.194, 2.079, 19.389], [9.739, 1.902, 16.326], [8.124, 0.279, 24.99], [1.941, 3.865, 21.068], [0.749, 2.184, 20.91], [4.58, 3.706, 21.365], [2.873, 7.277, 24.992], [3.2, 2.032, 23.178], [7.163, 1.637, 19.147], [8.45, 9.03, 23.179], [3.478, 7.233, 19.765], [2.874, 3.779, 24.993], [2.17, 5.596, 19.371], [9.564, 0.281, 23.466], [4.593, 0.25, 21.219], [3.364, 3.838, 19.596], [1.918, 7.342, 21.114], [4.313, 0.281, 23.467], [5.682, 0.284, 24.94], [0.479, 5.534, 22.985], [8.45, 2.031, 23.178], [5.682, 7.283, 24.943], [0.835, 9.038, 20.88], [0.478, 9.033, 22.984], [1.804, 0.309, 21.109], [4.953, 8.706, 19.23], [6.979, 5.529, 24.569], [5.729, 9.033, 22.985], [4.687, 7.357, 21.403], [7.172, 7.138, 20.766], [8.124, 3.779, 24.992], [5.885, 1.742, 17.424], [1.944, 2.495, 15.293], [8.57, 0.541, 19.692], [3.894, 1.793, 13.137], [3.512, 2.809, 14.697], [10.303, 8.768, 19.18], [7.741, 5.342, 15.918], [7.127, 3.763, 20.891], [4.776, 2.266, 15.846], [1.069, 7.256, 12.72], [0.9, 7.284, 17.166], [3.549, 7.197, 17.683], [4.347, 0.189, 17.787], [0.613, 9.298, 17.147], [10.008, 2.459, 14.454], [4.738, 2.2, 19.25], [7.896, 9.36, 16.0], [2.704, 3.988, 17.549], [0.628, 5.446, 15.117], [9.787, 3.827, 17.234], [0.787, 0.783, 17.136], [1.128, 5.19, 17.377], [4.155, 8.83, 17.197], [4.693, 5.51, 19.521], [7.736, 5.593, 18.684], [10.414, 6.739, 14.119], [9.01, 9.082, 11.3], [7.136, 0.389, 21.199], [8.935, 6.266, 13.484], [8.93, 0.188, 17.984], [7.759, 4.392, 17.296], [5.445, 8.408, 16.197]]}, "structure_after_r2SCAN": {"cell_angstrom": [10.5, 10.5, 30.0], "elements": "O Si Si O O Si Si O O Si O O Si O O O O O Si O O O O O O O O O Si O O Si O O O Si Si O O O Si O O O Si O O Si O O Si Si Si O Si O O O O Si O O Si Si Si O Si Si O O O O O O Hf O Hf Hf O O O O Hf Hf O Hf O O O O O O Hf Hf O O Hf Hf O O Hf O O Hf Hf O O O O Hf Hf O O Hf O O Hf O O O O O Hf O O Hf O Hf O Hf O O O O Hf O O O Hf O O O O Hf O Mo O Mo O O O O O O O O Pa O O Mo O O O O Pa Mo O O Mo O O O O Mo O", "tags": "0111010000010110100011110101010100000000111101111010001110010101110110011122112221212211122212112211221222211112112111221212121112222212112211211111111111111111111111111111111", "positions_angstrom": [[0.079, 10.281, 7.359], [7.564, 3.312, 11.414], [6.636, 5.824, 10.504], [1.231, 3.751, 9.545], [1.404, 2.57, 7.156], [6.71, 3.25, 8.809], [5.028, 10.358, 6.724], [2.867, 2.865, 5.045], [10.083, 4.404, 7.379], [9.795, 4.608, 5.768], [2.537, 8.238, 8.128], [7.935, 2.944, 9.83], [1.362, 2.436, 5.534], [8.9, 8.119, 17.397], [4.651, 0.612, 10.929], [9.0, 10.304, 5.2], [7.281, 7.305, 10.164], [5.268, 10.115, 8.303], [1.043, 3.939, 7.955], [8.203, 4.44, 5.416], [8.712, 9.072, 8.736], [5.238, 6.038, 11.308], [0.863, 3.147, 12.052], [1.192, 9.509, 10.971], [4.459, 1.349, 6.42], [10.363, 0.751, 12.396], [0.972, 0.906, 5.144], [6.878, 10.057, 10.246], [0.024, 10.211, 5.722], [2.533, 5.167, 11.502], [4.045, 9.175, 6.191], [4.545, 2.042, 11.74], [6.815, 3.069, 7.2], [0.403, 8.743, 5.201], [2.076, 5.134, 7.56], [9.358, 0.05, 8.412], [3.682, 5.298, 7.782], [0.218, 3.483, 5.007], [10.279, 6.094, 5.318], [7.656, 1.917, 5.081], [3.702, 6.098, 10.867], [10.292, 7.926, 15.157], [7.582, 4.94, 11.446], [3.35, 2.833, 10.928], [0.621, 7.326, 5.941], [3.754, 5.61, 9.324], [3.178, 9.319, 16.347], [5.642, 0.444, 9.665], [5.737, 1.98, 9.116], [2.228, 7.192, 5.73], [10.239, 10.264, 11.175], [4.264, 2.882, 5.891], [7.805, 0.562, 5.945], [8.265, 0.832, 7.49], [10.187, 2.317, 12.862], [6.028, 2.783, 11.709], [6.34, 4.838, 9.16], [6.435, 10.212, 5.941], [4.238, 3.925, 7.149], [1.685, 8.023, 11.388], [4.31, 6.599, 7.029], [0.85, 7.165, 10.138], [3.308, 7.849, 6.739], [1.971, 3.686, 11.038], [1.214, 7.584, 8.69], [9.944, 0.628, 9.786], [7.058, 3.302, 5.629], [7.92, 8.808, 10.159], [3.208, 7.653, 10.968], [5.545, 3.432, 5.012], [0.199, 7.421, 7.525], [8.701, 2.713, 12.325], [10.408, 7.241, 21.438], [7.328, 0.103, 16.629], [4.931, 3.758, 23.634], [1.049, 3.761, 25.109], [6.722, 8.97, 21.025], [3.918, 0.448, 19.8], [6.347, 5.513, 23.151], [3.817, 5.508, 23.346], [3.491, 0.257, 25.157], [8.539, 2.348, 16.812], [7.595, 2.007, 24.735], [1.225, 5.518, 21.054], [9.068, 5.509, 23.346], [7.596, 9.007, 24.735], [7.928, 8.828, 14.624], [10.582, 3.845, 21.546], [8.447, 9.138, 19.952], [8.74, 7.257, 25.158], [6.3, 3.761, 25.106], [6.344, 2.011, 23.149], [6.603, 2.112, 21.032], [2.346, 9.006, 24.736], [10.354, 0.098, 21.42], [10.023, 10.432, 15.797], [2.346, 5.507, 24.737], [4.932, 7.258, 23.636], [2.883, 9.264, 19.158], [6.683, 3.78, 17.509], [2.346, 2.007, 24.734], [1.05, 0.261, 25.108], [10.827, 5.828, 19.233], [10.183, 3.758, 23.634], [10.182, 7.26, 23.635], [1.049, 7.263, 25.111], [1.095, 2.012, 23.151], [4.002, 4.351, 14.63], [10.308, 1.927, 19.748], [9.306, 7.279, 19.481], [6.634, 5.363, 21.102], [3.818, 9.007, 23.346], [2.758, 2.058, 19.569], [10.493, 1.994, 16.344], [8.741, 0.257, 25.157], [2.526, 3.847, 21.232], [1.318, 2.161, 21.076], [5.159, 3.677, 21.513], [3.49, 7.255, 25.159], [3.817, 2.01, 23.345], [7.663, 1.521, 19.253], [9.067, 9.009, 23.346], [4.098, 7.18, 19.902], [3.492, 3.757, 25.16], [2.748, 5.579, 19.523], [10.181, 0.259, 23.633], [5.21, 0.23, 21.353], [3.911, 3.813, 19.735], [2.544, 7.364, 21.226], [4.931, 0.259, 23.634], [6.299, 0.262, 25.107], [1.097, 5.513, 23.152], [9.068, 2.009, 23.345], [6.299, 7.261, 25.11], [1.403, 9.005, 21.057], [1.096, 9.011, 23.15], [2.419, 0.26, 21.262], [5.489, 8.7, 19.402], [7.596, 5.507, 24.736], [6.346, 9.011, 23.152], [5.306, 7.311, 21.557], [7.726, 7.008, 20.772], [8.742, 3.757, 25.159], [6.492, 1.734, 17.555], [2.154, 2.418, 15.462], [9.138, 0.52, 19.888], [4.066, 1.829, 13.25], [3.794, 2.702, 14.94], [10.905, 8.664, 19.333], [8.355, 5.206, 15.773], [7.697, 3.741, 20.951], [5.086, 2.101, 15.998], [1.377, 7.566, 12.839], [1.358, 7.347, 17.179], [4.035, 7.198, 17.822], [4.975, 0.171, 17.939], [1.156, 9.397, 17.416], [10.259, 2.464, 14.413], [5.297, 2.215, 19.359], [8.509, 9.364, 16.117], [3.177, 3.978, 17.673], [1.265, 5.485, 15.15], [10.457, 3.902, 17.183], [1.358, 0.877, 17.412], [1.741, 5.345, 17.52], [4.622, 8.871, 17.338], [5.267, 5.47, 19.649], [8.453, 5.567, 18.517], [10.842, 6.631, 14.172], [9.081, 9.107, 11.272], [7.754, 0.402, 21.382], [9.6, 5.854, 13.312], [9.542, 0.035, 18.248], [8.394, 4.341, 17.211], [5.873, 8.478, 16.288]]}, "run_times": ["melt and quench of 2 cells with the learned potential PET-MAD, 64 runs (175 atoms): 2,319 to 5,600 s each on 4 vCPUs (AMD EPYC, Intel Xeon).", "r²SCAN relaxation, 127 runs (175 atoms): 278 to 2,631 s each on 16 vCPUs (AMD EPYC, Intel Xeon).", "HSE06 single point, 4 runs (175 atoms): 526 to 1,227 s each on 16 vCPUs (AMD EPYC, Intel Xeon)."]}